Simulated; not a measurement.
{"formula": "RuSi4P4", "space_group": "P1", "property": "point defect", "of": {"defect": "P vacancy", "site": ["P", "1a", 0.1609, 0.0181, 0.3199]}, "method": {"name": "r²SCAN supercell at one k-point, searched from several starting structures in PBEsol, corrected for its size, and set against HSE06's band edges", "program": "VASP 6.6.1, with our DFT code for the band edges and the permittivity, and pydefect 0.10.1 for the correction", "known_error": "This sort of defect wasn't checked systematically, but donors' levels deeper than 0.1 eV were 0.4 eV from measured ones on average, and anion vacancies' 0.6 eV; formation energies were 0.5 eV off for Schottky and Frenkel pairs, nearly all in halides, and a like calculation of neutral oxygen vacancies was 0.8 eV off."}, "notes": ["The remaining notes are on the crystal's structure and ground state.", "The gap in r²SCAN is typically 20 to 30% too narrow, by our tests."], "structure": {"cell": {"a": 4.952, "b": 5.652, "c": 6.181, "alpha": 85.5, "beta": 68.24, "gamma": 70.65}, "sites": [["Ru", "1a", 0, 0, 0], ["Si", "1a", 0.2375, 0.3455, 0.4333], ["Si", "1a", 0.3599, 0.5967, 0.8812], ["Si", "1a", 0.6713, 0.777, 0.2267], ["Si", "1a", 0.845, 0.974, 0.6902], ["P", "1a", 0.1609, 0.0181, 0.3199], ["P", "1a", 0.3425, 0.2297, 0.7592], ["P", "1a", 0.6209, 0.4132, 0.1237], ["P", "1a", 0.7677, 0.6447, 0.5643]], "relaxed_in": "r²SCAN", "starting_structure": "a calculated one from the Materials Project"}, "values": {"host_band_gap_eV": 2.24, "stable_charges": [1, 0, -1, -2, -3], "transition_levels": [{"charges": "+1/0", "above_valence_band_eV": 1.09, "below_conduction_band_eV": 1.15}, {"charges": "0/-1", "above_valence_band_eV": 1.28, "below_conduction_band_eV": 0.96}, {"charges": "-1/-2", "above_valence_band_eV": 1.86, "below_conduction_band_eV": 0.38}, {"charges": "-2/-3", "above_valence_band_eV": 1.91, "below_conduction_band_eV": 0.34}], "formation_energy_with_fermi_level_at_valence_band_top_eV": {"+1": 1.67, "0": 2.76, "-1": 4.04, "-2": 5.9, "-3": 7.8}, "formation_energy_with_fermi_level_in_mid_gap_eV": 2.76, "growth_for_these_energies": {"favours_the_defect": "most", "chemical_potentials_from_elements_at_0_K_eV": {"P": -0.5}, "in_equilibrium_with": ["elemental Si", "solid RuSi₂ from the Materials Project"]}, "opposite_growth": {"chemical_potentials_from_elements_at_0_K_eV": {"P": -0.11}, "in_equilibrium_with": ["solid RuP₄ from the Materials Project", "solid SiP₂ from the Materials Project"], "adds_to_formation_energy_eV": 0.39}, "unpaired_electrons": {"+1": 0, "0": 1, "-1": 0, "-2": 1, "-3": 0}, "capture_of_a_carrier": {"charge_before": 1, "captures": "electron", "zero_phonon_line_eV": 1.15, "relaxation_energy_eV": 0.32, "mean_phonon_energy_meV": 27, "huang_rhys_factor": 12.0, "classical_barrier_to_nonradiative_capture_eV": 0.52, "emission_peak_if_radiative_eV": 0.82, "emission_width_at_300_K_eV": 0.32}}, "ground_state": {"method": "r²SCAN", "program": "our DFT code", "energy_above_hull_meV_per_atom": 0, "magnetic_order": "none"}, "notes_on_the_results": {"notes": ["Charges from +3 to −3 were calculated, in a supercell of 54 atoms whose images lie 9.6 Å apart. There, at one mean-value k-point, away from Γ, VASP relaxed 23 defect structures with PBEsol, and then, with r²SCAN, the best at each charge that the defect held. A relaxation stops, often at its first step in the second functional, once it is predicted to gain under 4 meV more in the first or 8 meV in the second, and that gain is counted. One that runs out of steps may have up to 50 meV left. The size correction (after Kumagai and Oba) uses a static permittivity of 15.4 to 17.8 by axis. Of three sites it is on the one that is lowest at a charge of +1, by 0.09 and 0.33 eV in PBEsol. Its other charges were started only there, and on another site its levels may differ. Of the four sites that P has, only three were calculated.", "Aligned by the mean electrostatic potential, HSE06's valence-band top lies 0.46 eV below r²SCAN's, and its conduction-band bottom 0.12 eV above r²SCAN's, whose gap is 1.66 eV with the supercell's settings. Unless it is said below, a deep level stays put while those edges move, so its depth changes by that edge's shift.", "At a charge of +1, its 3 nearest Si (at first 2.22 to 2.31 Å away) move by up to 0.2 Å outwards and 0.4 Å inwards, and its nearest Ru (at first 2.41 Å away) moves about 0.1 Å outwards. At a charge of 0, with one unpaired electron and 66% of the atoms' spin on two Ru and two Si, its 3 nearest Si (at first 2.22 to 2.31 Å away) move by up to 0.5 Å inwards, and its nearest Ru (at first 2.41 Å away) moves about 0.1 Å outwards, and two Si have formed a bond of 2.66 Å. At a charge of −1, its 3 nearest Si (at first 2.22 to 2.31 Å away) move by 0.1 to 0.6 Å inwards, and its nearest Ru (at first 2.41 Å away) moves about 0.1 Å outwards, and two Si have formed a bond of 2.46 Å. At a charge of −2, with one unpaired electron and 44% of the atoms' spin on one Ru, its 3 nearest Si (at first 2.22 to 2.31 Å away) move by 0.1 to 0.8 Å inwards, and its nearest Ru (at first 2.41 Å away) moves about 0.1 Å outwards, and 3 atoms have between them formed 2 Si–Si bonds of 2.44 to 2.55 Å. At a charge of −3, one Si atom nearby moves 1.8 Å, into the empty site, and then has 2 Si at 2.38 Å, 1 Ru at 2.52 Å and 1 P at 2.80 Å.", "At a charge of +1 the defect can capture an electron from the conduction-band bottom, which frees 1.15 eV. The atoms then move, by 2.1 amu^½ Å in mass-weighted distance, and give 0.32 eV to phonons, so the emission peaks at 0.82 eV. Of that relaxation, 0.02 eV is the correction for the cell's size, mostly for the ions' polarisation beyond it. The motion and its forces are only those within the cell. By the forces that set off that motion, the phonons' mean energy is 27 meV, and so the Huang–Rhys factor is 12. That makes the band 0.22 eV wide at half its height in the cold, and 0.32 eV at 300 K. The two states' parabolas cross 0.52 eV up, which is the classical barrier to capture without light. Any error in HSE06's gap passes into these energies. Stiff modes rule the phonons' mean energy, so the Huang–Rhys factor is a lower bound. In our tests in GaN, this method's emission peaks were 0.15 to 0.9 eV too low.", "The size correction reaches 1.6 eV, so the energy at a charge of −3 is less sure. The charges 0 and −2 are stable by 0.09 eV at most, which is within this method's error, so they may not all be stable. At a charge of −3 it has in effect become Si on P's site beside a vacancy of Si. No barrier to that change was calculated, so a plain vacancy may persist, with other levels. Only the nearest neighbours are listed, so longer bonds may be left out."]}, "run_times": {"this_property": ["Our DFT code, r²SCAN single point (9 atoms, 75 k-points): 9 s on 4 vCPUs (AMD EPYC).", "Our DFT code, HSE06 single point with band energies (9 atoms, 75 k-points, bands at 9 k-points): 2.1 min on 16 vCPUs (AMD EPYC).", "Our DFT code, r²SCAN single point with band energies (9 atoms, 150 k-points, bands at 4 k-points): 15 s on 4 vCPUs (AMD EPYC).", "Our DFT code, r²SCAN DFPT Γ-point phonons, permittivity and Born charges with their ground state (9 atoms, 120 k-points, further k-points of its own for the field's response): 59 s on 16 vCPUs (AMD EPYC).", "pydefect, finite-size charge corrections, 25 runs: 2 to 4 s each on 4 vCPUs, summing to 58 s.", "Its runs, timed or not, include those on the perfect crystal, and any on an element, but not those behind its hull of competing phases."]}}